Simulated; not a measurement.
{"formula": "ZrS3", "space_group": "P2_1/m", "property": "the optical frequencies, with the atoms that move in each", "method": {"name": "lattice dynamics at Γ, starting from the crystal as relaxed in B3LYP", "program": "our DFT code", "run_in": "B3LYP", "as_run": ["Our DFT code calculated the vibrations at Γ by perturbation theory in B3LYP, for the relaxed crystal. The force constants come from a coarser k-mesh than usual, and are corrected by the change that r²SCAN shows between the two."], "in_general": "The harmonic frequencies at the zone centre of the primitive cell are calculated in the ground state's own method and magnetic order, for a metal or an insulator. They leave out the longitudinal shift, anharmonicity and the rest of the zone, so they can't show that a crystal is stable. Against 15 or more crystals' measurements, r²SCAN's and HSE06's highest frequency was typically 2 or 3% off, more if soft. Our DFT code gives the force constants, or VASP the forces on displaced atoms, from which our own scripts take them. The scripts impose the crystal's symmetry and the acoustic sum rule, and find the modes."}, "notes": ["Our DFT code calculated the vibrations at Γ by perturbation theory in B3LYP, for the relaxed crystal. The force constants come from a coarser k-mesh than usual, and are corrected by the change that r²SCAN shows between the two."], "caution": "Some of these results are doubtful; see the notes after them.", "structure": {"cell": {"a": 5.271, "b": 3.694, "c": 13.564, "beta": 92.45}, "sites": [["Zr", "2e", 0.2387, 0.25, 0.397], ["S", "2e", -0.0288, 0.25, 0.7194], ["S", "2e", 0.5772, 0.25, 0.7194], ["S", "2e", 0.7462, 0.25, 0.4654]], "relaxed_in": "B3LYP", "starting_structure": "a calculated one from the Materials Project"}, "values": {"lowest_optical_vibration_at_Γ_in_cm⁻¹": 69, "highest_vibration_at_Γ_without_the_longitudinal_shift_in_cm⁻¹": 536}, "notes_on_the_results": {"notes": ["Optical vibrations at Γ in cm⁻¹, each with the element that has the largest share of its kinetic energy: 69 (75% S), 89 (53% Zr), 94 (91% S), 106 (55% S), 122 (100% S), 126 (100% S), 134 (53% S), 208 (93% S), 209 (97% S), 219 (54% S), 230 (56% S), 231 (99% S), 263 (73% S), 273 (80% S), 275 (61% S), 276 (71% S), 295 (97% S), 307 (76% S), 351 (70% S), 535 (99% S), 536 (99% S). In a polar crystal these are the transverse frequencies.", "Each element's frequency in cm⁻¹, if one of its atoms moved in every primitive cell, all in step, with the other atoms held, as a root mean square over sites and directions: Zr 192 and S 266. That leaves out the forces between an atom and its own copies, the nearest 3.7 Å away, so an atom that moved alone could be far faster. The root mean square of all the frequencies at Γ, with the three acoustic ones as zero, is 250 cm⁻¹."], "on_the_method": {"caveats": ["Its layers, chains or molecules are all but unbound in this functional, so its volume probably depends on where the relaxation stopped."]}}, "run_times": {"this_calculation": ["Our DFT code, B3LYP DFPT Γ-point phonons with their ground state (8 atoms, 32 k-points): 10 min on 32 vCPUs (AMD EPYC).", "Our DFT code, r²SCAN DFPT Γ-point phonons with their ground state, 2 runs (8 atoms): 7 s (32 k-points) and 10 s (60 k-points) on 16 vCPUs (AMD EPYC).", "Together these used 5.6 vCPU-hours."]}}